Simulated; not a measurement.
{"formula": "Na3La2(BO3)3", "space_group": "Amm2", "property": "Pockels effect", "method": {"name": "r²SCAN perturbation theory for χ⁽²⁾, the Raman tensors, the Born charges and the vibrations at Γ, in a clamped cell at 0 K and at low optical frequency", "program": "The DFT code, with our own scripts for combining those by Veithen, Gonze and Ghosez's formula", "known_error": "In our tests on ten bulk crystals with gaps over 1.5 eV in r²SCAN, a main entry was typically 16% from the measured one and 0.6 to 1.3 times it, but three or four times off against films of AlN and GaN, and other entries were rougher."}, "notes": ["r is in Voigt's notation, with x, y and z along a, b and c. Symmetry gives the entries that aren't listed, and all change sign in the inverted crystal.", "Each largest value is over all polarisations of the light and directions of the field. The field's sense, which isn't given, is the one that makes r positive, and its parts' signs follow that.", "A field E changes the refractive index n by −n³rE/2.", "The remaining notes are on the crystal's structure and ground state.", "The gap in r²SCAN is typically 20 to 30% too narrow, by our tests."], "caution": "The crystal's structure or ground state is in some doubt; see the notes after the results.", "structure": {"cell": {"a": 5.145, "b": 11.321, "c": 7.293}, "sites": [["Na", "2a", 0, 0, 0], ["Na", "2a", 0, 0, 0.4152], ["Na", "2b", 0.5, 0, 0.664], ["La", "4e", 0.5, 0.2128, 0.2892], ["B", "2b", 0.5, 0, 0.0614], ["B", "4d", 0, 0.215, 0.6118], ["O", "2b", 0.5, 0, 0.252], ["O", "4d", 0, 0.1744, 0.1923], ["O", "4e", 0.5, 0.1048, 0.9691], ["O", "8f", 0.233, 0.1586, 0.5774]], "relaxed_in": "r²SCAN", "starting_structure": "a calculated one from the Materials Project"}, "values": {"largest_r_pm_per_V": 2.53, "largest_n3r_pm_per_V": 13.1, "largest_n3r_over_the_permittivity_along_the_field_pm_per_V": 1.04, "of_the_largest_r": {"light_polarised": "along c", "field": "along c", "electrons_part_pm_per_V": 0.8, "ions_part_pm_per_V": 1.73, "clamped_permittivity_along_the_field": 12.5, "vibrations_that_give_most": [{"frequency_cm-1": 206, "part_pm_per_V": 1.52, "kinetic_energy": "45% on Na, 32% on O and 17% on La"}, {"frequency_cm-1": 169, "part_pm_per_V": 1.38, "kinetic_energy": "36% on Na, 33% on La and 25% on O"}, {"frequency_cm-1": 95, "part_pm_per_V": -1.36, "kinetic_energy": "87% on Na"}]}, "r_pm_per_V": {"r33": -2.53, "r51": 1.94, "r13": 1.62, "r23": 1.19, "r42": 0.32}, "electrons_parts_pm_per_V": {"r33": -0.8, "r51": 0.75, "r13": 0.74, "r23": 0.24, "r42": 0.24}, "ions_parts_pm_per_V": {"r33": -1.73, "r51": 1.18, "r13": 0.89, "r23": 0.94, "r42": 0.08}, "refractive_indices_for_light_polarised": {"along a": 1.752, "along b": 1.726, "along c": 1.729}}, "ground_state": {"method": "r²SCAN", "program": "dft", "energy_above_hull_meV_per_atom": 0, "magnetic_order": "none"}, "notes_on_the_results": {"notes": ["The electrons' response keeps r²SCAN's own gap, which is about 4.4 eV on its k-mesh, though a mesh can miss the band edges. The cell is clamped, as above its acoustic resonances, so the part that a piezoelectric strain adds is left out.", "The product n³r is largest for about the same light and field as r.", "The ratio of n³r to the clamped permittivity along the field is largest for about the same light and field as r.", "The remaining notes are on the crystal's structure and ground state.", "In a separate calculation of its elastic constants at 0 K, a strain lowered the structure's energy, so it came out mechanically unstable. These values are for it undistorted."]}, "run_times": {"this_property": ["r²SCAN DFPT Raman tensors and χ⁽²⁾ with their ground state (17 atoms, 3×3×3 k-mesh, 4×4×4 k-mesh for the density and further k-points of its own for the field's response): 38 s on 16 vCPUs (AMD EPYC).", "r²SCAN DFPT Γ-point phonons, permittivity and Born charges with their ground state (17 atoms, 48 k-points, further k-points of its own for the field's response): 33 s on 16 vCPUs (AMD EPYC).", "Together these used 19 vCPU-minutes."]}}